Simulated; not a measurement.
{"material": "amorphous SiO₂/largely crystalline HfO₂ with an oxide layer of 75% Pr and 25% Sc", "family": "dipole layers between amorphous silica and largely crystalline hafnia", "design": {"dopant": "Pr", "codopant": "Sc", "share": 25}, "added_cations_1e14_per_cm2": {"Pr": 5.44, "Sc": 1.81}, "method": "Learned potentials made this structure. NEP89 quenched the two films, and PET-MAD relaxed them, and then, with every mass set to 25 u, melted the middle of the stack at 5000 K, held it at 3200 K for 4.5 ps, cooled it to 1400 K in 9 ps and then to 100 K, and relaxed it. r²SCAN in our DFT code at 500 eV (PAW, Γ point, dipole correction) then relaxed it for up to 12 steps, towards 0.12 eV/Å. Atoms tagged 0 stayed where the potentials put them, and those tagged 2 moved as one body. The undoped stacks' and crystalline oxides' values were calculated beforehand in our DFT code, with the same PAW files. A threshold shift is the vacuum step of a blank, which is the same stack with a layer of HfO₂, less this stack's. The learned potential is poor for open 4f shells, so it melted La in place of Pr, and only the DFT relaxation tells the two apart. There Pr is trivalent, with its 4f electrons held in the core, so their levels are left out of the gap.", "check_against_measurements": "This method missed its check: for six elements, differences between mean shifts were 0.32 V off, where 0.25 was allowed and predicting no change gives 0.44. That supports a large change's direction, and not its size. The other quantities are unchecked. No measured shift was compared for Pr. Measured with Sc alone, in other stacks: −0.05 V for a whole film of its oxide, with fixed charge taken out (Adachi et al., ECS Transactions 11(4), 157, 2007).", "limits": "There is no silicon channel, gate metal or fixed charge, and the layer was put at the interface by hand. The potentials have no explicit long-range electrostatics. PET-MAD's energies favour large dipoles more than r²SCAN's do, so it probably exaggerates differences between layers. The slab's free faces can set its gap. The melt's height is fixed by an assumed volume for each oxide, which the added thickness mostly repeats.", "note": "This is one small glass. Its step scatters from glass to glass by 0.6 to 1.2 V, depending on the layer, so only the mean of many is a prediction. A state's shares are as our DFT code divides it among the atoms, and another division would give other shares.", "caution": "Some of these results are doubtful; see the notes after them.", "zero_of_the_shifts": "The blank only adds HfO₂ to HfO₂, which should shift nothing, yet its vacuum step lies 0.26 ± 0.05 V from that of the stack with no layer, for an unknown cause. So the zero of these shifts is unsure by about that much, and those from the blank were mostly more negative than the measured ones.", "threshold_shift_of_all_cells_V": {"mean": -0.651, "standard_error": 0.072, "cells": 128, "mean_from_the_stack_with_no_layer": -0.387}, "r2SCAN": {"vacuum_step_hafnia_less_silica_eV": -1.226, "slab_gap_eV": 4.176, "highest_filled_state_shares": {"O": 0.94, "Si": 0.03, "Hf": 0.01, "Pr": 0.01, "Sc": 0.01}, "lowest_empty_state_shares": {"O": 0.4, "Si": 0.0, "Hf": 0.59, "Pr": 0.0, "Sc": 0.0}, "threshold_shift_V": -0.565, "largest_force_left_eV_per_angstrom": 0.223, "dopants": {"Pr": {"effective_coordination_number": 5.35, "oxygen_bond_angstrom": 2.399, "share_of_its_oxygens_on_Si": 0.52, "share_of_its_oxygens_on_Hf": 0.65}, "Sc": {"effective_coordination_number": 5.04, "oxygen_bond_angstrom": 2.068, "share_of_its_oxygens_on_Si": 0.6, "share_of_its_oxygens_on_Hf": 0.3}}, "Si_O_Si_bridges": 40, "oxygens_on_one_Si": 16, "O_O_bonds": 0}, "structure_from_the_learned_potentials": {"cell_angstrom": [10.5, 10.5, 29.0], "elements": "O O Si O Si O Si O O O O Si O Si O O Si O O O O O O Si O O O O Si O O O Si Si Si O O Si O O Si O Si O O Si Si O O Si O Si Si O Si Si O O O O O O O O O O O Si O O Si Si Hf O O Hf O Hf Hf O O O O O O Hf O Hf O O O O O Hf Hf O Hf Hf O O Hf Hf O O Hf Hf Hf O O Hf O Hf O O O O O O Hf Hf O O O Hf O Hf O O O O O O O O O O O O Hf O O O Hf Hf Pr Sc Pr Pr O O O Pr Pr O Sc O O O O O O O O Pr", "tags": "11100011000100101010111111001111011110100100110001010000101110011011010122222211221222221121222212211121121121211122221212121121112111112112112111111111111111111111", "positions_angstrom": [[7.353, 2.91, 10.366], [5.449, 4.72, 9.744], [0.857, 6.196, 10.898], [10.055, 2.446, 8.936], [4.059, 4.326, 5.986], [10.076, 6.903, 7.778], [4.349, 7.217, 10.736], [7.827, 1.303, 12.276], [9.13, 8.247, 5.9], [6.52, 6.773, 7.741], [8.006, 0.011, 5.832], [4.646, 10.178, 11.29], [5.602, 4.932, 5.92], [1.937, 6.441, 5.678], [1.192, 7.298, 9.721], [5.473, 0.71, 6.569], [10.375, 4.783, 14.978], [7.048, 4.171, 7.973], [7.483, 6.722, 12.221], [9.766, 10.467, 7.684], [8.816, 0.29, 10.13], [5.564, 7.737, 9.796], [3.909, 0.765, 10.33], [3.01, 1.782, 9.449], [3.442, 3.318, 9.648], [9.852, 6.705, 11.346], [3.003, 5.303, 5.14], [2.064, 6.485, 7.304], [7.834, 10.383, 11.38], [0.993, 5.471, 15.993], [0.771, 4.621, 10.278], [4.68, 6.465, 12.103], [3.913, 1.186, 6.413], [8.32, 6.681, 10.85], [6.962, 4.243, 9.556], [6.253, 10.159, 10.949], [1.808, 6.397, 12.157], [9.46, 9.825, 6.194], [8.047, 5.313, 10.061], [7.665, 1.368, 8.026], [1.809, 9.397, 5.936], [8.09, 7.892, 9.771], [6.841, 5.403, 6.918], [6.835, 9.361, 7.945], [8.254, 9.382, 12.577], [0.318, 3.041, 10.265], [6.793, 7.977, 8.8], [0.389, 10.054, 5.41], [3.007, 0.001, 5.703], [8.143, 2.853, 11.806], [3.948, 2.685, 5.694], [3.952, 4.737, 9.074], [1.074, 7.456, 8.139], [0.328, 6.162, 5.373], [9.141, 1.09, 8.7], [9.542, 6.713, 6.251], [5.658, 9.394, 14.791], [3.537, 4.511, 7.467], [4.522, 0.256, 12.84], [4.27, 0.972, 15.373], [3.491, 6.164, 9.734], [3.166, 1.264, 7.858], [1.465, 8.93, 7.499], [9.783, 2.88, 11.53], [3.834, 8.758, 11.168], [2.218, 7.992, 5.174], [10.334, 8.482, 14.444], [10.051, 9.575, 15.59], [8.254, 5.712, 6.138], [1.557, 1.925, 10.282], [6.946, 0.243, 7.075], [4.283, 10.158, 14.39], [9.861, 8.842, 23.422], [2.857, 2.345, 21.853], [8.106, 4.749, 23.849], [8.109, 0.935, 22.334], [9.855, 2.347, 21.851], [4.608, 0.935, 22.337], [4.476, 5.264, 18.326], [5.26, 4.041, 16.84], [2.857, 7.593, 21.837], [1.109, 9.987, 23.854], [9.856, 0.925, 17.994], [8.112, 9.991, 23.855], [9.859, 5.065, 22.034], [6.359, 8.844, 23.426], [6.357, 10.32, 22.045], [1.11, 6.18, 22.317], [7.639, 3.787, 19.134], [1.131, 6.538, 20.146], [4.605, 9.99, 23.86], [4.66, 8.935, 20.036], [9.864, 7.593, 21.834], [2.859, 3.598, 23.435], [6.358, 3.601, 23.43], [8.106, 2.305, 23.806], [2.846, 2.679, 19.733], [9.857, 3.599, 23.433], [9.86, 10.319, 22.038], [8.007, 1.652, 16.373], [1.399, 0.171, 18.065], [3.77, 2.756, 16.397], [4.61, 2.303, 23.81], [4.664, 3.749, 19.675], [6.362, 7.754, 19.636], [1.109, 0.934, 22.333], [6.324, 2.483, 19.768], [2.852, 6.546, 18.182], [1.108, 7.544, 23.793], [9.832, 7.719, 19.715], [1.109, 4.743, 23.85], [9.926, 2.309, 16.242], [10.293, 3.746, 17.673], [6.13, 9.205, 17.84], [6.359, 5.066, 22.029], [8.111, 7.551, 23.788], [6.354, 2.346, 21.85], [2.86, 5.063, 22.036], [2.729, 7.937, 19.681], [8.109, 6.184, 22.315], [0.349, 3.257, 14.538], [4.61, 4.747, 23.851], [7.942, 1.151, 20.097], [2.858, 8.842, 23.425], [1.328, 3.974, 19.817], [7.918, 0.096, 18.008], [1.104, 2.3, 23.807], [4.7, 6.411, 20.118], [8.028, 6.564, 20.174], [0.653, 9.382, 16.722], [6.361, 7.596, 21.836], [4.445, 6.767, 15.206], [0.921, 9.022, 19.502], [7.355, 6.853, 15.065], [10.1, 5.9, 13.884], [9.945, 6.479, 18.148], [4.612, 7.55, 23.788], [6.065, 6.588, 17.906], [4.651, 10.401, 18.659], [2.858, 10.318, 22.041], [8.265, 8.966, 19.237], [6.178, 1.242, 18.172], [4.609, 6.182, 22.316], [1.148, 5.278, 18.182], [9.787, 2.726, 19.653], [5.86, 7.778, 16.044], [5.915, 5.438, 13.614], [8.046, 5.262, 17.426], [3.139, 3.294, 14.659], [2.831, 3.983, 17.801], [8.496, 9.502, 16.21], [2.103, 7.133, 14.293], [1.838, 1.563, 14.065], [4.589, 1.192, 20.271], [8.793, 7.412, 13.639], [7.497, 3.77, 12.919], [8.956, 4.231, 15.624], [3.274, 1.424, 18.102], [1.44, 1.602, 16.408], [10.018, 0.585, 14.862], [2.835, 9.476, 14.366], [1.347, 1.226, 19.973], [3.009, 9.359, 18.138], [7.437, 0.516, 14.5]]}, "structure_after_r2SCAN": {"cell_angstrom": [10.5, 10.5, 29.0], "elements": "O O Si O Si O Si O O O O Si O Si O O Si O O O O O O Si O O O O Si O O O Si Si Si O O Si O O Si O Si O O Si Si O O Si O Si Si O Si Si O O O O O O O O O O O Si O O Si Si Hf O O Hf O Hf Hf O O O O O O Hf O Hf O O O O O Hf Hf O Hf Hf O O Hf Hf O O Hf Hf Hf O O Hf O Hf O O O O O O Hf Hf O O O Hf O Hf O O O O O O O O O O O O Hf O O O Hf Hf Pr Sc Pr Pr O O O Pr Pr O Sc O O O O O O O O Pr", "tags": "11100011000100101010111111001111011110100100110001010000101110011011010122222211221222221121222212211121121121211122221212121121112111112112112111111111111111111111", "positions_angstrom": [[7.369, 2.884, 10.336], [5.486, 4.705, 9.774], [0.898, 6.195, 10.838], [10.055, 2.446, 8.936], [4.059, 4.326, 5.986], [10.076, 6.903, 7.778], [4.39, 7.179, 10.81], [7.848, 1.224, 12.18], [9.13, 8.247, 5.9], [6.52, 6.773, 7.741], [8.006, 0.011, 5.832], [4.769, 10.156, 11.17], [5.602, 4.932, 5.92], [1.937, 6.441, 5.678], [1.26, 7.318, 9.696], [5.473, 0.71, 6.569], [10.889, 4.642, 14.413], [7.048, 4.171, 7.973], [7.551, 6.656, 12.128], [9.766, 10.467, 7.684], [8.911, 0.261, 10.091], [5.649, 7.631, 9.874], [3.942, 0.766, 10.307], [3.03, 1.786, 9.435], [3.479, 3.311, 9.643], [9.898, 6.779, 11.214], [3.003, 5.303, 5.14], [2.064, 6.485, 7.304], [7.919, 10.306, 11.29], [1.495, 5.449, 15.37], [0.778, 4.622, 10.231], [4.632, 6.535, 12.265], [3.913, 1.186, 6.413], [8.354, 6.664, 10.747], [6.998, 4.232, 9.55], [6.355, 10.093, 10.781], [1.94, 6.398, 12.005], [9.46, 9.825, 6.194], [8.136, 5.278, 9.978], [7.665, 1.368, 8.026], [1.809, 9.397, 5.936], [8.136, 7.891, 9.692], [6.841, 5.403, 6.918], [6.835, 9.361, 7.945], [8.421, 9.315, 12.444], [0.325, 3.045, 10.252], [6.793, 7.977, 8.8], [0.389, 10.054, 5.41], [3.007, 0.001, 5.703], [8.164, 2.784, 11.764], [3.948, 2.685, 5.694], [3.992, 4.734, 9.081], [1.074, 7.456, 8.139], [0.328, 6.162, 5.373], [9.141, 1.09, 8.7], [9.542, 6.713, 6.251], [6.048, 9.089, 14.342], [3.537, 4.511, 7.467], [4.736, 0.273, 12.699], [5.181, 0.768, 15.213], [3.549, 6.148, 9.765], [3.166, 1.264, 7.858], [1.465, 8.93, 7.499], [9.785, 2.868, 11.494], [3.904, 8.769, 11.109], [2.218, 7.992, 5.174], [10.802, 8.328, 14.026], [10.543, 9.492, 15.123], [8.254, 5.712, 6.138], [1.59, 1.938, 10.3], [6.946, 0.243, 7.075], [4.757, 10.041, 14.212], [10.499, 8.887, 22.88], [3.496, 2.39, 21.311], [8.745, 4.794, 23.306], [8.748, 0.979, 21.791], [10.494, 2.392, 21.308], [5.247, 0.979, 21.794], [5.062, 5.421, 17.446], [5.899, 3.997, 16.074], [3.496, 7.637, 21.294], [1.748, 10.031, 23.312], [10.536, 0.889, 17.53], [8.751, 10.036, 23.312], [10.498, 5.11, 21.492], [6.998, 8.888, 22.884], [6.996, 10.364, 21.502], [1.749, 6.225, 21.774], [8.359, 3.759, 18.617], [1.766, 6.545, 19.637], [5.244, 10.035, 23.317], [5.318, 8.999, 19.557], [10.503, 7.638, 21.292], [3.498, 3.643, 22.892], [6.997, 3.646, 22.888], [8.745, 2.35, 23.264], [3.523, 2.716, 19.191], [10.496, 3.644, 22.89], [10.499, 10.364, 21.496], [8.663, 1.576, 16.036], [2.031, 0.098, 17.556], [4.394, 2.668, 15.87], [5.249, 2.348, 23.268], [5.325, 3.787, 18.886], [7.031, 7.767, 19.154], [1.748, 0.978, 21.79], [6.934, 2.583, 19.224], [3.356, 6.572, 17.599], [1.747, 7.589, 23.25], [10.501, 7.713, 19.183], [1.748, 4.788, 23.308], [10.565, 2.196, 15.728], [10.967, 3.7, 17.124], [6.791, 9.212, 17.4], [6.998, 5.111, 21.486], [8.75, 7.595, 23.246], [6.993, 2.39, 21.307], [3.499, 5.108, 21.494], [3.42, 7.894, 19.15], [8.748, 6.228, 21.772], [1.005, 3.187, 13.968], [5.249, 4.792, 23.308], [8.591, 1.154, 19.564], [3.497, 8.886, 22.882], [1.995, 3.986, 19.256], [8.564, 0.142, 17.657], [1.743, 2.345, 23.265], [5.212, 6.483, 19.471], [8.694, 6.578, 19.678], [1.15, 9.305, 16.264], [6.999, 7.641, 21.294], [5.062, 6.537, 15.537], [1.574, 9.024, 18.984], [7.889, 6.619, 14.862], [10.307, 5.7, 13.405], [10.584, 6.464, 17.611], [5.251, 7.594, 23.246], [6.87, 6.536, 17.51], [5.275, 10.426, 18.164], [3.497, 10.362, 21.498], [8.913, 8.96, 18.788], [6.798, 1.262, 17.703], [5.248, 6.227, 21.773], [1.763, 5.241, 17.637], [10.47, 2.68, 19.1], [6.589, 7.778, 15.822], [6.12, 5.32, 13.643], [8.76, 5.209, 16.888], [3.914, 3.027, 14.05], [3.444, 4.027, 17.106], [8.995, 9.403, 15.742], [2.486, 7.208, 14.03], [2.357, 1.408, 13.488], [5.208, 1.265, 19.747], [9.137, 7.284, 13.35], [7.532, 3.649, 12.913], [9.563, 3.969, 15.129], [3.873, 1.42, 17.599], [2.1, 1.505, 15.836], [10.574, 0.483, 14.383], [3.269, 9.485, 14.31], [2.003, 1.245, 19.446], [3.674, 9.326, 17.611], [7.709, 0.421, 14.364]]}, "notes_on_the_results": {"known_limit": "Where our DFT code holds a lanthanide's 4f shell in the core, it uses pslibrary's PAW files with an added f projector. That projector was set by agreement with VASP, so a repeat in VASP isn't wholly independent. "}, "run_times": ["melt and quench of 2 cells with the learned potential PET-MAD, 64 runs (164 atoms): 2,229 to 6,141 s each on 4 vCPUs (AMD EPYC, Intel Xeon).", "r²SCAN relaxation in our DFT code, 128 runs (164 atoms): 141 to 1,591 s each on 16 vCPUs (AMD EPYC, Intel Xeon).", "HSE06 single point in our DFT code, 4 runs (164 atoms): 401 to 1,098 s each on 16 vCPUs (AMD EPYC, Intel Xeon)."]}